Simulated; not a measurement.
{"formula": "HgNiPuO6", "space_group": "C2/c", "property": "relaxed structure and formation energy", "method": {"name": "r²SCAN+U (U = 2.4 eV on Ni and 1 eV on Pu)", "program": "dft", "known_error": "On 18 oxides and halides of Np and Pu in our tests, each left out of the fit of its elements' energies, it missed measured formation enthalpies by 0.04 eV per atom on average, but, partly against estimated enthalpies, it put some halides 0.05 to 0.27 too low."}, "notes": ["A learned potential took the relaxation's first steps, and DFT finished it. No distortion of lower symmetry was looked for, except any that an order of spins or orbitals brings, so the crystal may be unstable against one.", "The values with spin–orbit coupling rest on a further run, with no atom moved and the spins started along c. All the others leave it out.", "The hull is built from a list of measured and predicted phases of these elements, in the same method. Most of those were relaxed by a learned potential and then loosely by DFT, which in a few left the potential's cell as it was.", "The energies of the metals with a U, and of O₂, F₂ and Cl₂, each have a shift that is fitted to measured formation enthalpies.", "The density takes Pu's mass number as 244.", "A label such as O1 counts that element's sites, in the structure's order.", "Our list of phases has no other structure of this formula, so none was compared.", "The moments on plutonium are the spins alone, without the orbital moment, which opposes the spin and is usually as large or larger. The real moments on plutonium, and their order, may be quite different, or they may vanish.", "Plutonium has no stable isotope, so this crystal is radioactive.", "Its gap is called direct or indirect in the zone of the magnetic cell, which is twice as large as the crystal's primitive cell and folds its bands.", "The formation energy isn't corrected for spin–orbit coupling.", "In our tests on oxides, the gap in r²SCAN with a U missed measured ones by 0.5 eV on average, and was about as often too wide as too narrow.", "With spin–orbit coupling a gap in r²SCAN+U is usually too narrow, so it needn't be nearer the real one than the gap without.", "r²SCAN+U can choose the wrong magnetic order, or give one to a crystal that really has none.", "With a U, an order of the d orbitals can distort a crystal far more than it really does."], "caution": "Some of these results are doubtful; see the notes after them.", "structure": {"cell": {"a": 5.574, "b": 8.679, "c": 10.285, "beta": 90.99}, "sites": [["Hg", "4a", 0, 0, 0], ["Ni", "4e", 0, 0.269, 0.25], ["Pu", "4e", 0, 0.6053, 0.25], ["O", "8f", 0.1117, 0.4342, 0.1459], ["O", "8f", 0.1503, 0.1245, 0.1451], ["O", "8f", 0.1525, 0.2469, 0.6467]], "relaxed_in": "r²SCAN+U (U = 2.4 eV on Ni and 1 eV on Pu)", "before_relaxation": {"source": "a calculated one from the Alexandria database", "space_group": "P-31c", "cell": {"a": 5.342, "c": 9.862}, "sites": [["Hg", "2b", 0, 0, 0], ["Ni", "2c", "1/3", "2/3", 0.25], ["Pu", "2d", "2/3", "1/3", 0.25], ["O", "12i", 0.0112, 0.3666, 0.6395]]}}, "values": {"formation_energy_eV_per_atom": -1.407, "energy_above_hull_meV_per_atom": 180, "band_gap_eV": 0.98, "gap_is_direct": false, "least_direct_gap_eV": 1.02, "density_g_per_cm3": 8.0, "volume_Å3_per_atom": 13.82, "magnetic_order": "antiferromagnetic", "kind_of_order_is_decided_in_this_method": false, "net_moment_μB_per_formula_unit": 0.0, "band_gap_with_spin_orbit_eV": 0.85, "dimensions_of_bonding": 3, "is_polar": false, "nearest_neighbours_Å": {"Ni–O": 1.86, "Pu–O": 1.88, "Hg–O": 2.01}, "neighbours": {"Hg": "6 O (2 at 2.01, 2 at 2.72 and 2 at 2.75 Å, the nearest two 180° apart)", "Ni": "6 O (2 at 1.86, 2 at 1.90 and 2 at 2.20 Å) [NiO₆ octahedron, uneven bonds, angles 81 to 95°]", "Pu": "6 O (2 at 1.88, 2 at 1.94 and 2 at 2.22 Å) [PuO₆ octahedron, uneven bonds, angles 80 to 94°]", "O1": "1 Ni at 1.90 Å, 1 Pu at 1.94 Å and 1 Hg at 2.72 Å", "O2": "1 Ni at 1.86 Å, 1 Hg at 2.01 Å and 1 Pu at 2.22 Å", "O3": "1 Pu at 1.88 Å, 1 Ni at 2.20 Å and 1 Hg at 2.75 Å"}, "shortest_distances_of_other_pairs_Å": {"Ni–Pu": 2.92, "Hg–Ni": 3.47, "Hg–Pu": 3.87}, "lowest_mixture_of_other_formulas": [{"formula": "PuO2", "space_group": "Fm-3m", "share_of_atoms": 0.333, "formation_energy_eV_per_atom": -3.613, "structure_is_from": "the Materials Project"}, {"formula": "Ni7O8", "space_group": "Fm-3m", "share_of_atoms": 0.238, "formation_energy_eV_per_atom": -1.166, "structure_is_from": "our own calculations"}, {"formula": "HgO", "space_group": "Pnma", "share_of_atoms": 0.222, "formation_energy_eV_per_atom": -0.477, "structure_is_from": "the Materials Project"}, {"formula": "O2", "share_of_atoms": 0.206}], "energy_above_that_mixture_meV_per_atom": 180}, "notes_on_the_results": {"notes": ["The crystal's relaxation began in space group P-31c with 18 atoms in the primitive cell, and didn't keep that symmetry.", "Through its 6 O, Hg shares corners with 6 Ni and 6 Pu. Through its 6 O, Ni shares edges with 3 Pu, and corners with 6 Hg. Through its 6 O, Pu shares edges with 3 Ni, and corners with 6 Hg.", "The formation energy is relative to solid Hg, Ni's fitted energy, Pu's fitted energy and O₂'s fitted energy.", "The magnetic order is undecided, since the lowest states are too close to rank with confidence.", "Against the structure on which the magnetic orders were first compared, the lowest one's relaxation strains the crystal by up to 5.6% and shifts atoms by up to 0.62 Å.", "Occupations of the d and f shells' natural orbitals, out of 1 for each spin, with U = 2.4 eV on Ni and 1 eV on Pu: Ni, majority 0.99 × 4, 0.63 and minority 0.99 × 3, 0.37, 0.20; Pu, majority 0.99, 0.60, 0.57, 0.32, 0.25, 0.22 × 2 and minority 0.46, 0.45, 0.23, 0.22, 0.18 × 2, 0.02. These 5f orbitals are found without spin–orbit coupling, which would mix them, so the real states are combinations of them.", "The electrons with a U may settle in several states, and this is the lowest that a search found in this cell. The orbitals with a U have less symmetry than the starting structure, and the atoms were free to follow.", "Its band edges weren't searched for again with spin–orbit coupling, so its gap with that may be too wide."]}, "run_times": {"relaxation_and_ground_state": ["The learned potential PET-OMat, first guess at the structure, which DFT may not use (18 atoms): 9 s on 4 vCPUs (AMD EPYC).", "r²SCAN+U single point, 19 runs (18 atoms): from 22 s (108 k-points, light settings) to 3.4 min (75 k-points, spin-polarised, light settings) on 4 vCPUs (Intel Xeon), summing to 34 min.", "r²SCAN+U single point, 68 runs (spin-polarised): from 21 s (18 atoms, 60 k-points, light settings) to 4.2 min (36 atoms, 96 k-points) on 16 vCPUs, summing to 81 min.", "r²SCAN+U search for the lowest filling of the orbitals, 4 runs (spin-polarised, light settings): from 36 s to 6.2 min (both of those: 18 atoms, 12 k-points) on 4 vCPUs, summing to 11 min.", "r²SCAN+U relaxation, 22 runs: from 90 s (18 atoms, 196 k-points, 7 steps) to 59 min (36 atoms, 90 k-points, spin-polarised, 22 steps) on 16 vCPUs (Intel Xeon), summing to 4.1 h.", "r²SCAN+U relaxation, unconverged, 2 runs (spin-polarised, 30 steps): 49 min (18 atoms, 196 k-points) and 52 min (36 atoms, 90 k-points) on 16 vCPUs (Intel Xeon).", "r²SCAN+U single point with band energies, 4 runs (36 atoms, spin-polarised): from 1.9 min (36 k-points, bands at 14 k-points) to 5.4 min (80 k-points, bands at 161 k-points) on 16 vCPUs (Intel Xeon), summing to 14 min.", "r²SCAN+U+SOC single point with band energies (36 atoms, 36 k-points, bands at 14 k-points): 17 min on 16 vCPUs (Intel Xeon).", "Together these used 126 vCPU-hours."]}}